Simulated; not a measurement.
{"formula": "InRuF6", "space_group": "R-3", "property": "band gap", "method": {"name": "HSE06, without phonons or spin–orbit coupling", "program": "dft", "known_error": "In our one test on a magnet of a 4d or 5d metal HSE06's gap was about 2 eV wider than the measured one, and in 44 magnetic insulators of 3d metals it missed by 0.7 eV on average."}, "notes": ["The least direct gap is taken within one spin.", "Excitations within a partly filled d shell can absorb light far below this gap.", "HSE06 with spin–orbit coupling isn't set up here for magnets.", "Spin–orbit coupling, which is left out, may change this gap.", "An atomic sphere holds only a third to three quarters of a 4d or 5d ion's spin.", "Coordinates of k are in the reciprocal axes of the conventional cell.", "The remaining notes are on the crystal's structure and ground state.", "r²SCAN can choose the wrong magnetic order, or give one to a crystal that really has none."], "caution": "The crystal's structure or ground state is in some doubt; see the notes after the results.", "values": {"band_gap_eV": 2.76, "gap_type": "indirect, but nearly direct", "valence_top_at": "Γ", "conduction_bottom_at": "zone-boundary point k = (0.5, 0, 0.5)", "least_direct_gap_eV": 2.79, "least_direct_gap_at": "Γ", "band_gap_with_spin_orbit_eV": null, "sizes_of_the_largest_moments_within_atomic_spheres_μB": {"Ru": 0.67}}, "structure": {"cell": {"a": 5.125, "c": 14.162}, "sites": [["In", "3a", 0, 0, 0], ["Ru", "3b", 0, 0, 0.5], ["F", "18f", 0.0106, 0.3561, 0.2488]], "relaxed_in": "r²SCAN", "starting_structure": "a calculated one from the Alexandria database"}, "ground_state": {"method": "r²SCAN", "program": "dft", "energy_above_hull_meV_per_atom": 28, "band_gap_eV": 0.85, "magnetic_order": "ferromagnetic", "kind_of_order_is_decided_in_this_method": false}, "notes_on_the_results": {"notes": ["Both edges belong to the minority spin.", "The remaining notes are on the crystal's structure and ground state.", "The magnetic order is undecided, since the lowest states are too close to rank with confidence.", "The ground state leaves out spin–orbit coupling, which is strong on Ru, and can change or remove the moments, and with them the order and any gap."]}, "run_times": {"this_property": ["HSE06 single point (8 atoms, 4×4×4 k-mesh, spin-polarised): 12 s on 16 vCPUs (AMD EPYC)."]}}